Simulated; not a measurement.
{"subject": "A step of wet etching: the Ge–Si bond of GeH₂(SiH₃)–SiH₃, attacked in water by HF, with 2 further water molecules", "context": "The cluster is a free molecule that stands for one site of SiGe, with no lattice to hold it. The etchant is met in dilute HF. Clusters and etchants are crossed systematically, so this needn't be a workable etch, and one step's rate isn't a film's etch rate.", "cluster_smiles": "[SiH3][GeH2:1][SiH3:2]", "etchant_smiles": "[FH:3]", "numbered_atoms": "1 is the centre, 2 leaves it, and 3 or an atom like it attacks. Protons on N, O, S and halogens are free to move, so the names are of the starting forms.", "total_charge": 0, "method": {"search": "A learned potential (OrbMol-v2), with a correction for the solvent that we fitted to DFT, searched at random for the complexes, intermediates and saddles, with protons passing directly or by way of the other molecules. It kept only paths on which the named etchant breaks the named bond, though a water may bind the centre too, and which leave the cluster's other bonds whole. So an attack by another of the molecules, on another bond or on a capping group may be faster. Most of that search ran on a quicker network that we taught to copy the potential, which then refined the lowest. All structures are closed shells, so no path by way of radicals, or of the solid's own electrons and holes, was searched.", "structures_and_vibrations": "B3LYP-D4 in PySCF, in a C-PCM continuum of water with SMD's radii (but at least 2 Å for metals), then converged the lowest candidates, followed each saddle downhill to both its ends by relaxations in short steps, and gave the vibrations, by differences of its forces. Its basis is def2-SVP on H to F, and def2-TZVP on heavier atoms without the main groups' f functions, with diffuse functions on N, chalcogens and halogens. Every structure, vibration and energy here is from DFT or beyond. ", "energies": "Final energies are single points by PySCF, in the def2-TZVPD basis with density fitting, in SMD's continuum of water at 25 °C, with SMD18's radii for Br and I and at least 2 Å for each metal. Elements past Kr have def2's scalar-relativistic core potentials, and there is no other relativity, no spin–orbit coupling and no counterpoise correction. The second continuum is C-PCM, with 1.2 times the van der Waals radii (1.32 Å for H, and at least 2.4 Å for metals) and no surface tensions. The values in a vacuum are on the same structures. There most ions with two or more negative charges don't bind their last electrons, which only the basis holds in. CCSD(T) is a composite estimate of its basis limit in a vacuum, with ωB97M-V's solvation energy added: Hartree–Fock in quadruple zeta, MP2's correlation extrapolated from triple and quadruple zeta (both by PySCF), and Psi4's DLPNO-CCSD(T) less its local MP2 in triple zeta, with its normal cut-offs, but for a tight one on pairs and looser ones on triples. The bases are jun-cc-pV(n+d)Z for H, B to F and Al to Cl, cc-pwCVnZ for the d block, and aug-cc-pwCVnZ less its highest diffuse shell for the heavier p block, with core potentials from Cu on. The d block's outer cores and the heavier p block's d shells are correlated, and other cores are frozen. On 14 small reactions of ours, the local approximation was 0.014 eV (0.6% of their mean size) from canonical CCSD(T) on average, and at most 0.04 eV (3%), and bound every complex a little too weakly.", "charges_and_bond_orders": "Charges, Wiberg's bond orders (both in intrinsic atomic orbitals) and frontier levels are ωB97M-V's in SMD. Atoms are numbered by their lines in that point's own structure, and angles are in degrees.", "free_energies": "A free energy adds to each method's energy the zero-point and thermal terms of a rigid rotor and harmonic oscillator, with Grimme's free-rotor entropy for soft modes, at 1 mol/L. Each state is the lowest arrangement that was found for it, with no symmetry number or entropy of conformers, so values are for one bond. Changes of conformer and of hydrogen bonds, the moves of protons away from an intermediate's centre or within the reactants' and products' complexes, and a metal's uptake of water are all taken to be fast.", "barriers_and_rates": "The barrier is the largest rise in free energy along the path, from the separate reactants, their complex, or any intermediate that is reached before that rise's top. B3LYP-D4, with estimated thermal terms, judges which minima off the path are so reached. But where such a minimum seemed deep enough to raise the barrier, and its way in lay within about 30 kJ/mol of that top, ωB97M-V at 25 °C settles it for all methods. Every method's barrier is along the path that is lowest by ωB97M-V, which needn't be its own lowest. Rates are Eyring's, with no tunnelling or recrossing. The continuum is that of pure water at 25 °C at every temperature, which is a rough stand-in for a hot or concentrated bath, and its own entropy is counted in the energy. Bringing molecules together costs a gas's entropy here, so a barrier from the separate reactants probably grows too fast with temperature, by roughly 15 kJ/mol in 100 K, and these rates give no reliable activation energy."}, "known_errors": "These calculations missed their check against measurements, in every method. On 31 measured rates of molecules in water, ωB97M-V's barriers are 13 kJ/mol (17%) off on average, which is over a hundredfold in rate. It orders 49 of 53 clearly different pairs of molecules' rates rightly, but its differences are about as far off as the measured ones are large. Against 19 etch rates of Si, Ge and their compounds, each taken as one site's barrier, it's 27 kJ/mol (30%) off, and orders only 16 of 21 clear pairs rightly, so it doesn't predict selectivities. Its 22 activation energies are 30 kJ/mol (51%) too low on average. No molecule tested an oxidation, fluoride's attack on Si, or any bond of Si or Ge but Si–O, and nothing tested HfO₂, ZrO₂, a low-k film or any III–V compound but AlN. For bonds of Ge, ωB97M-V rightly makes SiGe slower than Si in TMAH, but with a barrier 40 kJ/mol (46%) too high. That of Ge in H₂O₂ is 57 (83%) too high, which wrongly makes it slower than Si there, though it really etches far faster. In our own tests, three new searches in place of the one, with an earlier and less thorough way of following them up, moved 102 barriers by 4 kJ/mol (6%) on average, 13 of them by over 10, and by at most 26. Converging and vibrating the structures again in a triple-zeta basis on every atom moved 21 smaller cases' barriers by 1.2 kJ/mol (1.4%) on average, and by at most 4. The forces leave out the grid's response. Adding it, on a finer grid, moved 34 structures' free energies by 0.3 kJ/mol on average (0.4% of a typical barrier), and by at most 3.", "separate_reactants": {"about": "The zero of every level is the cluster alone at 1 mol/L, and the etchant together with its waters at 1 mol/L, each in the continuum.", "cluster": {"centre": "Ge2", "centre's_charge": 0.05, "centre's_neighbours": [{"atoms": "Ge2–Si3", "group": "SiH₃, which leaves", "length_ang": 2.391, "bond_order": 1.0, "charge": 0.44}, {"atoms": "Ge2–Si1", "group": "SiH₃", "length_ang": 2.391, "bond_order": 1.0, "charge": 0.44, "angle_from_the_leaving_atom": 111}, {"atoms": "Ge2–H7", "group": "H", "length_ang": 1.545, "bond_order": 0.97, "charge": -0.07, "angle_from_the_leaving_atom": 109}, {"atoms": "Ge2–H8", "group": "H", "length_ang": 1.545, "bond_order": 0.97, "charge": -0.07, "angle_from_the_leaving_atom": 109}], "highest_filled_eV": -9.633, "lowest_empty_eV": 1.108}, "etchant_with_its_waters": {"molecules": "HF + 2 H₂O", "highest_filled_eV": -11.916}}, "mechanism": "direct: no adduct of the new group was found to lie on the path", "lowest_path_found": [{"point": "the reactants' complex", "molecules": "GeSi₂H₈ + HF + 2 H₂O", "free_energy_at_25_C_kJ_per_mol": {"ωB97M-V": 31.2, "PBE0-D3(BJ)": 28.7, "r²SCAN-D4": 31.1, "LC-ωPBE-D3(BJ)": 30.3, "CCSD(T)": 32.9, "ωB97M-V in C-PCM": 40.7}, "energy_without_thermal_terms_by_ωB97M-V_kJ_per_mol": -17.0, "centre": "Ge2", "centre's_charge": 0.05, "centre's_neighbours": [{"atoms": "Ge2–Si3", "group": "SiH₃, which leaves", "length_ang": 2.391, "bond_order": 1.0, "charge": 0.44}, {"atoms": "Ge2–Si1", "group": "SiH₃", "length_ang": 2.392, "bond_order": 1.0, "charge": 0.44, "angle_from_the_leaving_atom": 112}, {"atoms": "Ge2–H10", "group": "H", "length_ang": 1.546, "bond_order": 0.97, "charge": -0.07, "angle_from_the_leaving_atom": 109}, {"atoms": "Ge2–H11", "group": "H", "length_ang": 1.546, "bond_order": 0.96, "charge": -0.08, "angle_from_the_leaving_atom": 109}]}, {"point": "saddle 1", "what": "Between the two ends of its descents, Ge2–F4 forms, Ge2–Si3 breaks, H15 moves from O5 to O6, H16 moves from F4 to O5 and H19 moves from O6 to Si3.", "unstable_mode_per_cm": "132i", "that_mode_mostly_changes": ["Si3–H19"], "free_energy_at_25_C_kJ_per_mol": {"ωB97M-V": 190.6, "PBE0-D3(BJ)": 187.4, "r²SCAN-D4": 181.9, "LC-ωPBE-D3(BJ)": 199.3, "CCSD(T)": 212.5, "ωB97M-V in C-PCM": 210.2}, "energy_without_thermal_terms_by_ωB97M-V_kJ_per_mol": 143.8, "centre": "Ge2", "centre's_charge": 0.6, "centre's_neighbours": [{"atoms": "Ge2–Si3", "group": "SiH₃, which leaves", "length_ang": 3.116, "bond_order": 0.25, "charge": -0.1}, {"atoms": "Ge2–Si1", "group": "SiH₃", "length_ang": 2.387, "bond_order": 0.98, "charge": 0.42, "angle_from_the_leaving_atom": 84}, {"atoms": "Ge2–F4", "group": "F", "length_ang": 1.875, "bond_order": 0.48, "charge": -0.66, "hydrogen_bonds_accepted": 0, "angle_from_the_leaving_atom": 166}, {"atoms": "Ge2–H10", "group": "H", "length_ang": 1.538, "bond_order": 0.92, "charge": -0.09, "angle_from_the_leaving_atom": 69}, {"atoms": "Ge2–H11", "group": "H", "length_ang": 1.534, "bond_order": 0.94, "charge": -0.09, "angle_from_the_leaving_atom": 90}], "other_changing_bonds": [{"atoms": "Si3–H19", "length_ang": 2.094, "bond_order": 0.28}, {"atoms": "O5–H15", "length_ang": 1.501, "bond_order": 0.2}, {"atoms": "O6–H15", "length_ang": 1.041, "bond_order": 0.62}, {"atoms": "O6–H19", "length_ang": 1.083, "bond_order": 0.57}]}, {"point": "the products' complex", "molecules": "GeSiH₇OF + SiH₄ + H₂O", "free_energy_at_25_C_kJ_per_mol": {"ωB97M-V": 14.8, "PBE0-D3(BJ)": 37.7, "r²SCAN-D4": 26.8, "LC-ωPBE-D3(BJ)": 26.3, "CCSD(T)": 31.0, "ωB97M-V in C-PCM": 19.4}, "energy_without_thermal_terms_by_ωB97M-V_kJ_per_mol": -24.1, "centre": "Ge2", "centre's_charge": 0.69, "centre's_neighbours": [{"atoms": "Ge2–Si3", "group": "SiH₄, which leaves", "length_ang": 4.182, "bond_order": 0, "charge": 0.58}, {"atoms": "Ge2–Si1", "group": "SiH₃", "length_ang": 2.388, "bond_order": 0.98, "charge": 0.42}, {"atoms": "Ge2–F4", "group": "F", "length_ang": 1.859, "bond_order": 0.51, "charge": -0.65, "hydrogen_bonds_accepted": 0}, {"atoms": "Ge2–O5", "group": "OH₂", "length_ang": 2.539, "bond_order": 0.15, "charge": -0.77, "hydrogen_bonds_accepted": 0}, {"atoms": "Ge2–H10", "group": "H", "length_ang": 1.534, "bond_order": 0.94, "charge": -0.09}, {"atoms": "Ge2–H11", "group": "H", "length_ang": 1.535, "bond_order": 0.94, "charge": -0.1}], "imaginary_modes_counted_as_real_per_cm": ["60i"]}], "barrier": {"at_25_C_kJ_per_mol": {"ωB97M-V": 190.6, "PBE0-D3(BJ)": 187.4, "r²SCAN-D4": 181.9, "LC-ωPBE-D3(BJ)": 199.3, "CCSD(T)": 212.5, "ωB97M-V in C-PCM": 210.2}, "range_over_the_methods_kJ_per_mol": 30.6, "that_range_as_percent_of_ωB97M-V's_barrier": 16, "by_ωB97M-V_it_runs": "from the separate reactants to saddle 1", "its_parts_by_ωB97M-V_kJ_per_mol": {"energy_in_a_vacuum": 194.0, "the_continuum": -50.2, "zero_point_energy": -0.8, "thermal_enthalpy": 0.2, "minus_T_times_entropy": 47.4}, "the_same_rise_by_the_structures'_B3LYP-D4_kJ_per_mol": 199.7}, "rates": [{"celsius": 25, "barrier_by_ωB97M-V_kJ_per_mol": 190.6, "log10_of_the_rate_per_second_with_1_mol_per_L_of_etchant": {"ωB97M-V": -20.6, "PBE0-D3(BJ)": -20.0, "r²SCAN-D4": -19.1, "LC-ωPBE-D3(BJ)": -22.1, "CCSD(T)": -24.4, "ωB97M-V in C-PCM": -24.0}, "log10_of_the_dilute_rate_constant_from_the_separate_reactants_by_ωB97M-V_L_per_mol_s": -20.6}, {"celsius": 80, "barrier_by_ωB97M-V_kJ_per_mol": 199.5, "log10_of_the_rate_per_second_with_1_mol_per_L_of_etchant": {"ωB97M-V": -16.6, "PBE0-D3(BJ)": -16.2, "r²SCAN-D4": -15.4, "LC-ωPBE-D3(BJ)": -17.9, "CCSD(T)": -19.9, "ωB97M-V in C-PCM": -19.5}}], "net_reaction": {"about": "That bond's reaction with the neutral reagent, between separate molecules in the continuum with no explicit water, each at 1 mol/L but for water, which is pure. Against eight measured equilibria, ωB97M-V's net reactions are 28 kJ/mol (109%) too favourable for the four in which HF replaces a borate's OH, and 6 (47%) off on average for the rest. Against the NBS tables (Wagman et al., J. Phys. Chem. Ref. Data 11, Suppl. 2, 1982), ωB97M-V in SMD hydrates a lone HF 14 kJ/mol (43%) too weakly, and a water 4 kJ/mol (16%) too strongly, which by itself makes the side with HF too high.", "smiles": "F + [SiH3][GeH2][SiH3] >> [F][GeH2][SiH3] + [SiH4]", "free_energy_at_25_C_kJ_per_mol": {"ωB97M-V": -35.2, "PBE0-D3(BJ)": -17.0, "r²SCAN-D4": -30.0, "LC-ωPBE-D3(BJ)": -25.3, "CCSD(T)": -23.0, "ωB97M-V in C-PCM": -32.1}, "energy_without_thermal_terms_by_ωB97M-V_kJ_per_mol": -26.7}, "starts_in_the_search": 9169, "series": ["Ge–SiH₃, with H or SiH₃ on the centre, in which what changes is the number of SiH₃ groups on the centre", "Ge(SiH₃)–SiH₃, with H or OH on the centre, in which what changes is the number of OH groups on the centre", "Ge(SiH₃)–SiH₃, with H or F on the centre, in which what changes is the number of F groups on the centre", "MH₂ with two M′H₃ groups, one of which leaves, in which what changes is the elements M and M′", "GeH₂(SiH₃)–SiH₃ with each etchant"], "structures_ang": {"the separate cluster": ["Si -1.481 -1.152 -0.720", "Ge -0.502 0.791 0.270", "Si 1.864 0.550 0.514", "H -1.223 -2.344 0.131", "H -2.951 -0.991 -0.875", "H -0.888 -1.396 -2.061", "H -0.806 2.025 -0.609", "H -1.141 1.042 1.655", "H 2.465 1.764 1.126", "H 2.170 -0.618 1.382", "H 2.494 0.328 -0.813"], "the reactants' complex": ["Si -1.922 -0.537 0.500", "Ge 0.210 -1.096 1.428", "Si 1.499 -2.468 -0.046", "F -1.837 3.536 0.083", "O 0.428 2.605 0.046", "O 0.777 1.063 -2.149", "H -2.615 0.481 1.331", "H -2.769 -1.758 0.442", "H -1.774 -0.006 -0.879", "H -0.006 -1.845 2.763", "H 1.009 0.186 1.756", "H 0.726 -3.678 -0.428", "H 2.766 -2.900 0.600", "H 1.836 -1.716 -1.284", "H 1.466 0.391 -2.022", "H 0.595 2.047 0.823", "H -0.921 3.137 0.072", "H 0.567 2.011 -0.740", "H -0.034 0.549 -2.294"], "saddle 1": ["Si -2.058 -0.352 0.328", "Ge -0.235 0.567 1.566", "Si 1.290 -1.984 0.631", "F -1.125 1.907 2.529", "O -0.206 2.206 -1.717", "O 1.290 0.152 -1.672", "H -1.703 -0.535 -1.099", "H -3.232 0.557 0.420", "H -2.427 -1.662 0.918", "H 0.308 -0.226 2.766", "H 0.809 1.456 0.878", "H 1.793 -2.999 -0.373", "H 0.276 -2.811 1.380", "H 2.438 -1.953 1.611", "H 0.674 0.991 -1.667", "H -0.138 2.702 -0.884", "H 0.075 2.828 -2.408", "H 1.024 -0.403 -2.429", "H 1.146 -0.442 -0.778"], "the products' complex": ["Si 1.093 0.731 1.564", "Ge -0.911 -0.566 1.620", "Si -1.477 1.877 -1.726", "F -2.121 0.647 2.341", "O 0.615 -2.333 0.623", "O 1.368 -1.599 -1.911", "H 0.839 2.089 2.108", "H 2.133 0.063 2.388", "H 1.579 0.846 0.168", "H -1.046 -1.674 2.672", "H -1.630 -0.855 0.295", "H -0.491 0.894 -2.237", "H -1.121 2.252 -0.336", "H -2.832 1.274 -1.745", "H -1.456 3.086 -2.586", "H 1.409 -2.549 1.134", "H 0.940 -2.084 -0.278", "H 0.828 -0.827 -2.148", "H 2.281 -1.273 -1.945"]}, "run_times": ["search by a learned potential (OrbMol-v2) plus a model of solvation, 3 runs (8 to 19 atoms): 19 to 1,657 s each on 16 vCPUs (AMD EPYC, Intel Xeon).", "convergence of saddles, with the descents to their ends, by B3LYP-D4 in C-PCM water, in PySCF, 3 runs (19 atoms): 231 to 558 s each on 8 vCPUs (AMD EPYC).", "relaxation of the lowest candidates by B3LYP-D4 in C-PCM water, in PySCF, 2 runs (19 atoms): 217 to 233 s each on 8 vCPUs (AMD EPYC).", "vibrations by B3LYP-D4 in C-PCM water, in PySCF, 3 runs (19 atoms): 246 to 257 s each on 16 vCPUs (AMD EPYC).", "relaxation of the lowest candidates by B3LYP-D4 in C-PCM water, in PySCF, 5 runs (2 to 11 atoms): 12 to 59 s each on 4 vCPUs (AMD EPYC).", "vibrations by B3LYP-D4 in C-PCM water, in PySCF, 5 runs (2 to 11 atoms): 7 to 152 s each on 4 vCPUs (AMD EPYC, Intel Xeon).", "search by a learned potential (OrbMol-v2) plus a model of solvation, 3 runs (2 to 8 atoms): 11 to 25 s each on 4 vCPUs (AMD EPYC).", "def2-TZVPD single points in PySCF, in four functionals in SMD water, and in ωB97M-V also in C-PCM and a vacuum, 8 runs (2 to 19 atoms): 11 to 309 s each on 4 vCPUs (AMD EPYC, Intel Xeon)."]}